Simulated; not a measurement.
{"formula": "HfTiO4", "space_group": "P2/c", "property": "point defect", "of": {"defect": "Al on Hf's site"}, "method": {"name": "HSE06 supercell at one k-point, with the atoms held where r²SCAN left them after a search in PBEsol, and corrected for its size", "program": "VASP 6.6.1, with our DFT code for the band gap and the permittivities, and pydefect 0.10.1 for the correction", "known_error": "Only two deep acceptors' levels were checked, which were 0.06 and 0.13 eV deeper than measured; it binds localised holes less deeply than our study in r²SCAN, by up to 2 eV in the widest gaps."}, "notes": ["Charges from +1 to −1 were calculated, in a supercell of 96 atoms whose images lie 10.3 Å apart. There, at one mean-value k-point, away from Γ, VASP relaxed twelve defect structures with PBEsol, and then, with r²SCAN, the best at each charge that the defect held. A relaxation stops, often at its first step in the second functional, once it is predicted to gain under 4 meV more in the first or 8 meV in the second, and that gain is counted. One that runs out of steps may have up to 50 meV left. The size correction (after Kumagai and Oba) uses a static permittivity of 19 to 44 by axis.", "Only the nearest neighbours are listed, so longer bonds may be left out.", "In such a compound of Ti, HSE06's gap may be too wide as well as too narrow, and the levels' depths err with it.", "The remaining notes are on the crystal's structure and ground state.", "In a wide-gap oxide of Ti, V, Nb, Ta, Mo or W, the gap in r²SCAN is typically 0 to 15% below the measured edge of absorption, by our tests."], "caution": "Some of these results are doubtful; see the notes after them.", "values": {"host_band_gap_eV": 4.83, "stable_charges": [0, -1], "further_charges_may_be_stable": true, "transition_levels": [{"charges": "0/-1", "above_valence_band_eV": 0.85, "below_conduction_band_eV": 3.98}]}, "structure": {"cell": {"a": 4.884, "b": 5.163, "c": 5.021, "beta": 97}, "sites": [["Hf", "2e", 0, 0.2369, 0.25], ["Ti", "2f", 0.5, 0.6971, 0.25], ["O", "4g", 0.2377, 0.0764, 0.5902], ["O", "4g", 0.2544, 0.4355, 0.9944]], "relaxed_in": "r²SCAN", "starting_structure": "a calculated one from the Alexandria database"}, "ground_state": {"method": "r²SCAN", "program": "our DFT code", "energy_above_hull_meV_per_atom": 17, "magnetic_order": "none"}, "notes_on_the_results": {"notes": ["VASP then ran HSE06 on two of the defect's structures and on the perfect cell, with the atoms held. Those are the states that were stable in r²SCAN or might become so, and the hybrid hasn't tested any other charge. The valence-band top is the perfect cell's highest level, moved by r²SCAN's step from its k-point to the true top, and the gap of 4.8 eV is HSE06's by our DFT code. These values leave out spin–orbit coupling, which hardly changes the ground state's gap.", "As the Fermi level rises through the gap, the defect's charge goes from 0 to −1. (0/−1) lies 0.85 eV above the valence-band top and 3.98 eV below the conduction-band bottom. No positive state was found to be stable in the gap (but no starting structure put a second hole into the first one's distortion).", "Counting from the valence-band top, the study from r²SCAN's energies, in the same gap, has (0/−1) at 0.88 eV. That study's energy at a charge of 0 isn't plain r²SCAN's, whose self-interaction tends to spread a carrier. The trapped hole's energy is taken from its orbital, as calculated in the same structure without that carrier.", "At a charge of −1, it has 5 O at 1.84 to 1.96 Å, where Hf had 8 O at 2.11 to 2.35 Å (of which 3 O are now 2.55 to 3.16 Å away), and lies 0.5 Å off the site. At a charge of 0, with one unpaired electron and 61% of the atoms' spin on one O, it has 6 O at 1.89 to 2.02 Å, where Hf had 8 O at 2.11 to 2.35 Å (of which 2 O are now 3.07 to 3.12 Å away), and lies 0.4 Å off the site.", "With self-interaction taken out, the study in r²SCAN traps a hole 0.88 eV from the valence-band top, at a charge of 0. Methods can differ by half an eV or more on such a carrier, even on one structure.", "At a charge of +1, r²SCAN's own state would be stable. It is left out, since this method can't put a further hole's energy on the same footing as the trapped first one's, so the defect may well turn positive."]}, "run_times": {"this_property": ["Our DFT code, r²SCAN single point (12 atoms, 90 k-points): 10 s on 4 vCPUs (AMD EPYC).", "Our DFT code, HSE06 single point with band energies (12 atoms, 40 k-points, bands at 5 k-points): 46 s on 16 vCPUs (AMD EPYC).", "Our DFT code, r²SCAN single point with band energies (12 atoms, 160 k-points, bands at 4 k-points): 12 s on 4 vCPUs (AMD EPYC).", "Our DFT code, r²SCAN DFPT Γ-point phonons, permittivity and Born charges with their ground state (12 atoms, 90 k-points, further k-points of its own for the field's response): 23 s on 16 vCPUs (AMD EPYC).", "pydefect, finite-size charge corrections, 27 runs: 2 to 6 s each on 4 vCPUs, summing to 88 s.", "Its runs, timed or not, include those on the perfect crystal, and the semilocal search for the defect's structures."]}}